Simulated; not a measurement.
{"formula": "LiCl5", "space_group": "Cm", "property": "Bader charges", "method": {"name": "r²SCAN+rVV10, with Bader's analysis of the density", "program": "our DFT code", "known_error": "In our tests on over 100 crystals, our DFT code's and VASP's mean charges of an element differed by 0.01 e in the median, and by about 0.3 e at most, in perchlorates, where our DFT code's match a calculation with all the electrons."}, "notes": ["Sites are numbered by element in the order of the structure's list, and are given only where an element's atoms differ by 0.05 e or more.", "A Bader charge is not an oxidation state: in a salt it's usually smaller, and in an alloy it also counts how the atoms share the space.", "Our own script averages the atoms' charges, and gives any maximum of the density on a bond between two like atoms of a non-metal or metalloid to those atoms.", "The remaining notes are on the crystal's structure and ground state.", "The gap of a halide in r²SCAN+rVV10 is typically 25 to 35% too narrow, by our tests."], "caution": "The crystal's structure or ground state is in some doubt; see the notes after the results.", "values": {"mean_charges_e": {"Li": 0.9, "Cl": -0.18}, "charges_of_unlike_sites_e": {"Cl1": -0.01, "Cl2": 0.02, "Cl3": -0.02, "Cl4": -0.13, "Cl5": -0.77}, "mean_basin_volumes_Å3": {"Li": 3.7, "Cl": 28.5}}, "structure": {"cell": {"a": 6.715, "b": 3.842, "c": 11.444, "beta": 98.04}, "sites": [["Li", "2a", 0, 0, 0], ["Cl", "2a", 0.2439, 0, 0.55], ["Cl", "2a", 0.4141, 0, 0.709], ["Cl", "2a", 0.44, 0, 0.3407], ["Cl", "2a", 0.5356, 0, 0.1779], ["Cl", "2a", 0.6567, 0, 0.9454]], "relaxed_in": "r²SCAN+rVV10", "starting_structure": "a calculated one from the Alexandria database"}, "ground_state": {"method": "r²SCAN+rVV10", "program": "our DFT code", "energy_above_hull_meV_per_atom": 41, "magnetic_order": "none"}, "notes_on_the_results": {"notes": ["The remaining notes are on the crystal's structure and ground state.", "The crystal's relaxation moved far from the starting structure."]}, "run_times": {"this_property": ["Our DFT code, r²SCAN+rVV10 single point with Bader charges (6 atoms, 288 k-points): 42 s on 4 vCPUs (Intel Xeon)."]}}